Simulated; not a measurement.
{"material": "amorphous Fe₇₄Zr₁₇C₉", "nominal_atomic_percent": {"C": 9.0, "Fe": 74.0, "Zr": 17.0}, "how_its_cells_were_made": "The learned potential PET-OMat-S 1.0 cooled 4 melts of about 100 atoms (starting temperature 2900 to 3300 K) at 81 to 90 K/ps, with its pressure corrected to DFT's, to 45% of their starting temperature, and then to 300 K in a few ps. VASP, in r²SCAN at one k-point, with collinear spin from a ferromagnetic start, then relaxed each glass's atoms and volume at 0 K. So fast a quench leaves more disorder than a real glass has, and the composition may really crystallise or unmix.", "cell": "Number 2 of 4. One cell's values scatter about the glass's.", "atoms_in_the_cell": {"C": 9, "Fe": 74, "Zr": 17}, "structure": {"method": "A learned potential's quench, relaxed in r²SCAN by VASP.", "cubic_cell_side_angstrom": 10.999, "positions_angstrom": {"C": [[5.85, 6.41, 0.93], [9.54, 3.38, 9.29], [2.7, 4.21, 0.04], [4.38, 2.1, 8.65], [1.69, 8.01, 0.4], [4.39, 8.91, 2.31], [3.18, 0.77, 4.01], [7.79, 4.96, 4.06], [6.66, 5.58, 8.46]], "Fe": [[6.57, 1.83, 3.12], [2.21, 4.57, 2.29], [8.94, 6.2, 0.32], [2.77, 2.8, 9.57], [2.25, 1.68, 5.47], [4.5, 5.88, 5.33], [5.77, 8.89, 0.93], [3.94, 9.55, 9.69], [9.18, 8.99, 7.54], [8.62, 0.04, 8.9], [2.27, 8.8, 7.75], [4.03, 10.48, 5.21], [2.85, 8.87, 3.43], [10.76, 3.44, 2.67], [9.77, 7.82, 2.24], [5.77, 8.91, 3.65], [6.94, 9.61, 6.76], [1.52, 10.85, 3.5], [5.73, 7.89, 5.76], [8.51, 0.65, 4.18], [3.53, 2.57, 0.79], [10.81, 1.46, 3.9], [0.11, 10.28, 7.93], [0.41, 0.91, 1.43], [0.27, 8.14, 6.25], [7.35, 7.52, 1.9], [2.21, 2.19, 2.95], [3.16, 7.93, 5.6], [1.41, 7.23, 2.25], [7.5, 10.1, 2.37], [8.47, 3.21, 3.79], [4.64, 0.94, 10.26], [0.9, 9.52, 1.57], [10.29, 4.0, 7.41], [8.61, 0.37, 6.58], [6.04, 2.32, 0.83], [9.75, 6.44, 7.17], [1.92, 6.22, 4.3], [9.02, 7.44, 9.37], [9.69, 3.73, 0.28], [10.98, 7.48, 0.04], [6.84, 0.14, 0.04], [0.78, 3.63, 5.03], [10.5, 10.45, 5.37], [8.08, 2.12, 10.11], [3.17, 9.02, 0.84], [2.26, 6.06, 0.43], [8.35, 2.53, 7.82], [9.54, 2.63, 5.65], [5.95, 4.11, 4.38], [6.91, 6.6, 4.12], [2.32, 7.41, 9.58], [3.02, 5.11, 9.21], [10.02, 10.27, 2.85], [4.54, 9.45, 7.28], [6.36, 10.95, 4.83], [4.61, 1.95, 4.66], [2.39, 0.54, 0.13], [0.43, 8.53, 3.97], [4.47, 7.19, 10.65], [0.16, 7.93, 8.62], [7.45, 7.23, 7.57], [7.01, 2.21, 5.63], [1.11, 3.08, 0.61], [8.42, 4.92, 9.1], [1.31, 9.7, 10.01], [1.76, 10.07, 5.81], [4.64, 3.43, 2.59], [1.55, 3.22, 7.48], [6.74, 6.5, 10.23], [0.22, 1.36, 6.68], [4.53, 4.87, 0.57], [3.15, 4.1, 4.52], [10.9, 5.48, 1.5]], "Zr": [[5.83, 3.72, 9.52], [6.03, 0.91, 7.8], [7.46, 4.82, 6.42], [4.42, 6.6, 2.69], [7.23, 4.71, 1.77], [6.63, 9.07, 9.36], [4.52, 0.25, 2.24], [9.96, 5.71, 4.28], [4.72, 6.67, 7.98], [1.66, 5.87, 6.9], [0.26, 5.08, 9.61], [8.82, 1.53, 1.6], [9.4, 9.67, 0.1], [8.5, 8.68, 4.75], [10.98, 1.65, 9.54], [4.16, 3.49, 6.91], [2.74, 0.58, 7.98]]}}, "density": {"method": "The volume that VASP's r²SCAN gave after the learned potential's quench.", "known_error": "Against 31 measured amorphous metals it was 3% high on average, and its root-mean-square error in a change was 9%.", "g_per_cm3": 7.23}}